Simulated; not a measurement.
{"material": "amorphous SiO₂/largely crystalline HfO₂ with an oxide layer of Ho, at 3.6×10¹⁴ cations/cm²", "family": "thinner and thicker dipole layers between amorphous silica and largely crystalline hafnia", "design": {"dopant": "Ho", "codopant": null, "share": 50, "cations": 4}, "added_cations_1e14_per_cm2": {"Ho": 3.63}, "method": "Learned potentials made this structure. NEP89 quenched the two films, and PET-MAD relaxed them, and then, with every mass set to 25 u, melted the middle of the stack at 5000 K, held it at 3200 K for 4.5 ps, cooled it to 1400 K in 9 ps and then to 100 K, and relaxed it. r²SCAN in our DFT code at 500 eV (PAW, Γ point, dipole correction) then relaxed it for up to 12 steps, towards 0.12 eV/Å. Atoms tagged 0 stayed where the potentials put them, and those tagged 2 moved as one body. The undoped stacks' and crystalline oxides' values were calculated beforehand in our DFT code, with the same PAW files. A threshold shift is the vacuum step of a blank, which is the same stack with a layer of HfO₂, less this stack's. The learned potential is poor for open 4f shells, so it melted Y in place of Ho, and only the DFT relaxation tells the two apart. There Ho is trivalent, with its 4f electrons held in the core, so their levels are left out of the gap. The blank's layer has as many cations as this one. What HSE06 adds to the blank is taken from a blank with eight. No cell was tested for whether bonds still join the silica to the hafnia.", "check_against_measurements": "At this dose the method failed its check. With La, Al and Y, mean shifts from the blank were 0.165 V off, where predicting no shift gives 0.166, though the three came out in the measured order. From the stack with no layer, which wasn't the check's zero, they were 0.05 V off. The measured values were interpolated or scaled from other doses, and the other elements and quantities are unchecked at this one. No measured shift was compared for Ho.", "limits": "There is no silicon channel, gate metal or fixed charge, and the layer was put at the interface by hand. The potentials have no explicit long-range electrostatics. PET-MAD's energies favour large dipoles more than r²SCAN's do, so it probably exaggerates differences between layers. The slab's free faces can set its gap. The melt's height is fixed by an assumed volume for each oxide, which the added thickness mostly repeats.", "note": "This is one small glass. Its step scatters from glass to glass by 0.6 to 1.2 V, depending on the layer, so only the mean of many is a prediction. A state's shares are as our DFT code divides it among the atoms, and another division would give other shares.", "caution": "Some of these results are doubtful; see the notes after them.", "zero_of_the_shifts": "The blank only adds HfO₂ to HfO₂, which should shift nothing, yet its vacuum step lies 0.21 ± 0.05 V from that of the stack with no layer, for an unknown cause. So the zero of these shifts is unsure by about that much, and those from the blank were mostly more negative than the measured ones. This layer's mean shift is negative from the blank and positive from the stack with no layer, so the calculation doesn't show which way it moves a threshold.", "threshold_shift_of_all_cells_V": {"mean": -0.063, "standard_error": 0.062, "cells": 128, "mean_from_the_stack_with_no_layer": 0.15}, "r2SCAN": {"vacuum_step_hafnia_less_silica_eV": -1.713, "slab_gap_eV": 4.105, "highest_filled_state_shares": {"O": 0.94, "Si": 0.02, "Hf": 0.01, "Ho": 0.02}, "lowest_empty_state_shares": {"O": 0.43, "Si": 0.0, "Hf": 0.57, "Ho": 0.01}, "threshold_shift_V": 0.725, "largest_force_left_eV_per_angstrom": 0.051, "dopants": {"Ho": {"effective_coordination_number": 5.45, "oxygen_bond_angstrom": 2.284, "share_of_its_oxygens_on_Si": 0.65, "share_of_its_oxygens_on_Hf": 0.59}}, "Si_O_Si_bridges": 39, "oxygens_on_one_Si": 17, "O_O_bonds": 0}, "structure_from_the_learned_potentials": {"cell_angstrom": [10.5, 10.5, 28.0], "elements": "O O O O O O Si O O O O Si O Si O O O O O O Si Si O O O Si O O Si Si O O Si O O O Si Si O O O Si O Si O Si O O O O O Si Si Si O O Si Si O Si O Si O Si O O O Si O O O Si O O O Hf O O O Hf Hf Hf O O O Hf Hf O O O O O O O O O O O Hf O O Hf O Hf O Hf O O Hf Hf O O Hf O O Hf Hf Hf O O O O O Hf Hf Hf O O O O O O Hf O O O Hf Hf O O Hf Hf O O O Ho O Ho O O O Ho O Ho", "tags": "1000110101101101010001000110101111010011010010111001100011011011001000101211222212112122121222211111122121122121211221122221211112122112111222121111111111", "positions_angstrom": [[3.346, 7.15, 11.535], [0.661, 9.747, 8.333], [6.392, 0.08, 6.069], [7.056, 6.276, 7.958], [8.196, 10.248, 10.539], [6.615, 4.479, 9.987], [3.548, 4.322, 8.58], [10.068, 9.786, 12.628], [1.014, 5.761, 5.71], [9.523, 1.612, 17.243], [2.355, 7.556, 17.348], [2.032, 4.522, 6.009], [5.209, 5.33, 12.099], [6.716, 9.532, 10.108], [0.21, 8.219, 6.215], [8.542, 2.146, 9.602], [8.786, 9.761, 7.058], [3.553, 5.529, 9.627], [6.623, 9.384, 8.483], [3.448, 2.837, 9.228], [7.683, 5.137, 8.889], [3.966, 6.163, 12.728], [4.848, 4.446, 7.611], [6.923, 8.059, 6.133], [3.56, 4.6, 5.358], [10.197, 6.54, 9.72], [5.635, 2.746, 11.911], [0.083, 6.417, 8.122], [1.924, 9.563, 9.4], [8.781, 2.547, 8.083], [9.802, 7.887, 10.519], [4.932, 0.661, 13.665], [7.423, 0.286, 14.508], [8.856, 0.211, 15.253], [0.452, 0.403, 5.955], [0.095, 1.071, 10.796], [10.4, 6.648, 6.512], [6.131, 1.59, 6.636], [9.686, 3.351, 14.061], [2.481, 8.03, 9.219], [1.228, 3.154, 5.56], [5.391, 2.167, 13.414], [7.602, 1.926, 7.195], [0.953, 1.858, 6.522], [1.107, 6.057, 10.419], [5.069, 4.354, 6.004], [8.856, 5.649, 9.913], [6.898, 8.208, 11.093], [5.451, 10.255, 10.74], [2.431, 1.623, 7.131], [10.278, 2.245, 7.576], [0.781, 0.141, 11.973], [8.989, 1.161, 10.77], [3.51, 1.493, 8.323], [5.62, 2.829, 5.684], [5.017, 1.381, 7.789], [2.579, 6.708, 10.169], [8.382, 2.981, 13.246], [8.871, 6.285, 6.025], [6.271, 4.234, 11.572], [1.712, 9.684, 11.023], [7.275, 6.494, 6.367], [7.615, 4.219, 12.521], [10.023, 7.262, 15.078], [2.263, 4.556, 7.621], [8.531, 4.134, 7.951], [4.448, 7.338, 13.749], [10.399, 9.663, 6.888], [6.222, 5.468, 5.612], [3.064, 0.186, 9.132], [1.456, 0.897, 13.22], [7.186, 9.444, 6.948], [1.087, 3.964, 18.182], [4.074, 10.292, 22.63], [2.396, 0.159, 17.303], [5.813, 7.831, 18.459], [9.31, 2.645, 20.629], [7.57, 7.852, 22.585], [7.576, 10.294, 22.633], [5.821, 3.893, 22.213], [7.434, 5.566, 16.766], [7.572, 1.234, 21.108], [7.844, 9.103, 18.204], [4.607, 9.338, 17.864], [4.071, 2.599, 22.58], [2.164, 9.06, 18.558], [4.076, 6.479, 21.107], [9.323, 0.115, 20.819], [0.548, 8.534, 15.212], [4.07, 5.042, 22.638], [9.073, 7.081, 16.455], [2.316, 2.639, 20.627], [0.576, 5.039, 22.642], [9.318, 7.893, 20.627], [5.825, 0.116, 20.816], [8.824, 4.435, 17.63], [7.228, 1.515, 18.728], [3.19, 9.552, 15.066], [2.308, 2.232, 18.052], [5.989, 6.981, 16.774], [3.995, 1.356, 19.058], [5.825, 9.144, 22.205], [5.819, 2.642, 20.625], [4.773, 4.104, 16.006], [7.571, 5.044, 22.642], [8.049, 0.33, 17.291], [6.477, 4.775, 15.248], [0.566, 2.597, 22.583], [9.32, 3.894, 22.217], [4.315, 0.043, 16.297], [5.824, 5.363, 20.823], [0.244, 9.191, 18.398], [7.573, 6.482, 21.113], [4.139, 6.603, 19.015], [0.584, 6.506, 18.999], [2.326, 9.141, 22.205], [0.577, 6.476, 21.11], [8.722, 8.453, 12.118], [3.656, 3.848, 18.301], [2.332, 7.888, 20.621], [7.565, 2.6, 22.585], [4.08, 7.85, 22.578], [9.324, 5.366, 20.83], [9.428, 7.675, 18.473], [4.072, 1.23, 21.105], [9.808, 3.055, 18.532], [6.093, 4.281, 17.677], [7.606, 6.643, 18.93], [0.732, 1.516, 19.08], [0.581, 7.847, 22.577], [8.579, 1.802, 12.169], [2.324, 5.361, 20.82], [9.324, 9.145, 22.21], [7.096, 1.993, 14.072], [0.575, 6.009, 15.09], [0.574, 10.288, 22.636], [2.459, 5.59, 18.194], [5.491, 2.648, 18.588], [4.751, 2.069, 16.686], [2.321, 0.113, 20.816], [0.572, 1.229, 21.11], [2.322, 3.892, 22.213], [1.783, 2.36, 16.008], [5.825, 7.891, 20.621], [4.489, 3.184, 14.253], [2.581, 7.326, 15.145], [2.758, 5.381, 13.461], [5.088, 9.245, 12.592], [7.215, 9.694, 13.348], [9.105, 7.334, 13.738], [6.473, 0.078, 15.875], [0.927, 0.269, 15.246], [3.09, 5.288, 16.211], [1.281, 4.019, 14.591]]}, "structure_after_r2SCAN": {"cell_angstrom": [10.5, 10.5, 28.0], "elements": "O O O O O O Si O O O O Si O Si O O O O O O Si Si O O O Si O O Si Si O O Si O O O Si Si O O O Si O Si O Si O O O O O Si Si Si O O Si Si O Si O Si O Si O O O Si O O O Si O O O Hf O O O Hf Hf Hf O O O Hf Hf O O O O O O O O O O O Hf O O Hf O Hf O Hf O O Hf Hf O O Hf O O Hf Hf Hf O O O O O Hf Hf Hf O O O O O O Hf O O O Hf Hf O O Hf Hf O O O Ho O Ho O O O Ho O Ho", "tags": "1000110101101101010001000110101111010011010010111001100011011011001000101211222212112122121222211111122121122121211221122221211112122112111222121111111111", "positions_angstrom": [[3.425, 7.219, 11.443], [0.661, 9.747, 8.333], [6.392, 0.08, 6.069], [7.056, 6.276, 7.958], [8.099, 10.255, 10.524], [6.606, 4.386, 9.848], [3.548, 4.322, 8.58], [10.005, 9.797, 12.483], [1.014, 5.761, 5.71], [9.769, 1.596, 16.795], [2.488, 7.658, 16.968], [2.032, 4.522, 6.009], [5.227, 5.231, 11.862], [6.617, 9.515, 10.1], [0.21, 8.219, 6.215], [8.522, 2.15, 9.6], [8.786, 9.761, 7.058], [3.518, 5.532, 9.618], [6.623, 9.384, 8.483], [3.448, 2.837, 9.228], [7.683, 5.137, 8.889], [4.037, 6.083, 12.514], [4.848, 4.446, 7.611], [6.923, 8.059, 6.133], [3.56, 4.6, 5.358], [10.183, 6.557, 9.696], [5.706, 2.636, 11.726], [0.083, 6.417, 8.122], [1.93, 9.557, 9.369], [8.781, 2.547, 8.083], [9.762, 7.955, 10.361], [4.971, 0.728, 13.658], [7.419, 0.321, 14.288], [8.888, 0.237, 14.949], [0.452, 0.403, 5.955], [0.091, 1.01, 10.661], [10.4, 6.648, 6.512], [6.131, 1.59, 6.636], [9.72, 3.395, 13.937], [2.488, 8.034, 9.137], [1.228, 3.154, 5.56], [5.432, 2.204, 13.262], [7.602, 1.926, 7.195], [0.953, 1.858, 6.522], [1.095, 6.142, 10.438], [5.069, 4.354, 6.004], [8.848, 5.652, 9.929], [6.842, 8.153, 11.0], [5.346, 10.188, 10.765], [2.431, 1.623, 7.131], [10.278, 2.245, 7.576], [0.756, 0.119, 11.883], [8.984, 1.118, 10.716], [3.51, 1.493, 8.323], [5.62, 2.829, 5.684], [5.017, 1.381, 7.789], [2.576, 6.75, 10.123], [8.424, 2.995, 13.126], [8.871, 6.285, 6.025], [6.302, 4.139, 11.413], [1.719, 9.636, 10.998], [7.275, 6.494, 6.367], [7.656, 4.177, 12.333], [10.15, 7.382, 14.775], [2.263, 4.556, 7.621], [8.531, 4.134, 7.951], [4.606, 7.121, 13.608], [10.399, 9.663, 6.888], [6.222, 5.468, 5.612], [3.064, 0.186, 9.132], [1.392, 0.918, 13.123], [7.186, 9.444, 6.948], [1.227, 4.067, 17.865], [4.247, 10.412, 22.204], [2.51, 0.253, 16.757], [5.946, 7.96, 18.034], [9.483, 2.765, 20.202], [7.743, 7.971, 22.158], [7.749, 10.414, 22.207], [5.994, 4.012, 21.786], [7.591, 5.655, 16.396], [7.746, 1.354, 20.681], [7.944, 9.198, 17.929], [4.642, 9.421, 17.492], [4.245, 2.719, 22.154], [2.338, 9.197, 18.109], [4.249, 6.599, 20.68], [9.496, 0.235, 20.393], [0.656, 8.667, 14.89], [4.244, 5.162, 22.212], [9.208, 7.192, 16.142], [2.489, 2.758, 20.201], [0.75, 5.158, 22.216], [9.491, 8.012, 20.201], [5.998, 0.236, 20.389], [8.988, 4.425, 17.137], [7.477, 1.684, 18.345], [3.654, 9.336, 14.601], [2.484, 2.361, 17.657], [6.184, 7.127, 16.359], [4.157, 1.455, 18.632], [5.999, 9.264, 21.779], [5.992, 2.762, 20.198], [4.88, 4.253, 15.682], [7.744, 5.163, 22.216], [8.208, 0.387, 16.995], [6.615, 4.834, 14.915], [0.74, 2.716, 22.157], [9.493, 4.013, 21.791], [4.409, 0.117, 15.839], [5.998, 5.483, 20.396], [0.386, 9.323, 17.892], [7.746, 6.602, 20.686], [4.305, 6.706, 18.594], [0.728, 6.632, 18.59], [2.5, 9.261, 21.779], [0.75, 6.596, 20.684], [8.665, 8.468, 11.951], [3.822, 3.968, 17.886], [2.505, 8.008, 20.194], [7.739, 2.72, 22.159], [4.253, 7.969, 22.152], [9.498, 5.486, 20.404], [9.588, 7.797, 18.092], [4.246, 1.35, 20.679], [9.97, 3.096, 18.091], [6.232, 4.431, 17.347], [7.772, 6.713, 18.518], [0.921, 1.58, 18.656], [0.755, 7.967, 22.151], [8.668, 1.746, 12.15], [2.498, 5.48, 20.394], [9.497, 9.265, 21.784], [7.107, 2.036, 13.934], [0.682, 6.12, 14.788], [0.748, 10.408, 22.21], [2.593, 5.706, 17.831], [5.669, 2.749, 18.16], [4.908, 2.196, 16.296], [2.494, 0.232, 20.39], [0.745, 1.348, 20.684], [2.496, 4.012, 21.786], [1.83, 2.517, 15.698], [5.999, 8.011, 20.194], [4.535, 3.316, 13.957], [2.655, 7.354, 14.796], [2.756, 5.337, 13.133], [4.994, 9.166, 12.628], [7.142, 9.682, 13.206], [9.146, 7.333, 13.509], [6.576, 0.122, 15.715], [0.697, 0.498, 15.13], [3.162, 5.392, 15.862], [1.316, 4.116, 14.296]]}, "notes_on_the_results": {"known_limit": "Where our DFT code holds a lanthanide's 4f shell in the core, it uses pslibrary's PAW files with an added f projector. That projector was set by agreement with VASP, so a repeat in VASP isn't wholly independent. "}, "run_times": ["melt and quench of 2 cells with the learned potential PET-MAD, 64 runs (154 atoms): 1,901 to 5,498 s each on 4 vCPUs (AMD EPYC, Intel Xeon).", "r²SCAN relaxation in our DFT code, 128 runs (154 atoms): 103 to 530 s each on 16 vCPUs (AMD EPYC, Intel Xeon).", "HSE06 single point in our DFT code, 4 runs (154 atoms): 610 to 1,066 s each on 16 vCPUs (AMD EPYC, Intel Xeon)."]}